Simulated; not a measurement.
{"formula": "Y4PS2", "space_group": "C2/m", "property": "electric field gradients and quadrupole couplings", "method": {"name": "r²SCAN", "program": "dft", "known_error": "In our tests on 74 crystals, 83 quadrupole couplings of various elements lay typically 10% from the measured ones, and within 25% four times in five, though small ones can be far off."}, "notes": ["The gradients are for atoms at rest. Vzz is the tensor's principal value of largest size. A coupling is the size of eQVzz/h, for the isotope's tabulated quadrupole moment Q (Stone, IAEA, INDC(NDS)-0833, 2021). A site's number counts its element's sites in the structure's order."], "caution": "Some of these results are doubtful; see the notes after them.", "structure": {"cell": {"a": 14.663, "b": 3.894, "c": 6.633, "beta": 116.68}, "sites": [["Y", "4i", 0.123, 0, 0.4532], ["Y", "4i", 0.3767, 0, 0.038], ["P", "2a", 0, 0, 0], ["S", "4i", 0.2578, 0, 0.2604]], "relaxed_in": "r²SCAN", "starting_structure": "a calculated one from the Alexandria database"}, "values": {"sites": {"Y1": {"Vzz_1e21_V_per_m2": -4.8, "asymmetry": 0.25}, "Y2": {"Vzz_1e21_V_per_m2": 5.01, "asymmetry": 0.44}, "P": {"Vzz_1e21_V_per_m2": -2.08, "asymmetry": 0.69}, "S": {"Vzz_1e21_V_per_m2": -1.06, "asymmetry": 0.09, "Vzz_axis": "at 54° to its shortest bond (to Y)", "isotope": "33S", "quadrupole_coupling_size_MHz": 1.78, "highest_NQR_line_MHz": 0.891}}}, "ground_state": {"method": "r²SCAN", "program": "dft", "energy_above_hull_meV_per_atom": 105, "magnetic_order": "none"}, "notes_on_the_results": {"notes": ["By Löwdin's projections, S's p orbital along the axis of Vzz holds 1.57 electrons, and the two across it 1.58 each on average. These counts move charge from anions to cations, so they compare only between sites with like neighbours, and to about 0.03 electron. In our tests an imbalance of under 0.2 electron followed the gradient poorly.", "At Y1, Y2 and P, a coarser mesh of k-points may change the gradient by up to a quarter, or by 0.04 × 10²¹ V/m² where it is small."]}, "run_times": {"this_property": ["r²SCAN single point with electric field gradients, 2 runs (7 atoms): 15 s (3,000 k-points) and 24 s (1,080 k-points) on 16 vCPUs.", "r²SCAN single point (7 atoms, 512 k-points): 37 s on 4 vCPUs (Intel Xeon).", "Together these used 13 vCPU-minutes."]}}